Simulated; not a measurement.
{"reaction": "[MnF₂(H₂O)₄]⁺ + F⁻ ⇌ [MnF₃(H₂O)₃] + H₂O", "what": "Binding of F⁻, to give Mn(III) with 3 × fluoride, at a net charge of 0", "ligand": {"name": "fluoride", "as_a_neutral_molecule": "HF", "SMILES_without_its_movable_protons,_and_with_its_donors_numbered": "[F-:1]"}, "about": "An equilibrium in water at 25 °C and infinite dilution, of the sort that decides what wet etches, cleans and polishes dissolve and keep in solution. A complex here has one central atom, and is given in its lowest form found, with whatever number of bound waters that has. Ions and ligands are crossed to fill series, so many of these species would really precipitate, polymerise or react further, or form too slowly to be seen, and none of that is considered.", "series": ["Binding of F⁻, to give M(III) with 3 × fluoride, at a net charge of 0", "Binding of L, with a charge of −1, to give Mn(III) with 3 × L, at a net charge of 0", "Binding of F⁻, to give Mn(III) with n × fluoride, at a net charge of +3 − n"], "method": {"solvent": "There are two models of the water, both inside a continuum. The fuller one gives each solute 12 explicit outer waters, beyond any that are bound to its centre. The other has no outer waters. The continuum has no hydrogen bonds, and hydrates small or highly charged ions too weakly, so without outer waters a reaction that neutralises charge is often too favourable by many powers of ten.", "structures": "The learned potential OrbMol-v2, with a cheap continuum and corrections from DFT, searched the number of bound waters, the donors, the protons' places, the shape and the conformation. The lowest forms were then relaxed in B3LYP-D4 by PySCF, in C-PCM water with SMD's radii, with def2-SVP on H to F, def2-TZVP on heavier atoms (less the main groups' f functions), and diffuse functions on N, chalcogens and halogens. They were ranked by their free energy in ωB97M-V, the main method, less 8 kJ/mol for each bound water, which is our estimate of its gain from outer waters. The lowest was given outer waters, as were any close second and any likely form with one or two more bound waters, which may last only among outer ones. The lowest of those was then taken, by that method and the potential's vibrations, or by DFT's own where those were in doubt. It's used in every method. The model with no outer waters uses the form from which that cluster was begun, which needn't be its own lowest. Except under its clusters, a species is described below as it is with no outer waters.", "outer_waters": "The learned potential searched about 250 arrangements of the outer waters on that form, and B3LYP-D4 relaxed the whole of the likeliest cluster in which the solute keeps its protons and ligands. Its vibrations are from one-sided differences of DFT's forces, less the potential's estimate of their anharmonic error. A solute X has the chemical potential of X(H₂O)₁₂, less that of (H₂O)₁₂ at a twelfth of the liquid's concentration. One minimum so stands for the liquid's many arrangements. Bound waters may come off as it relaxes, which leaves more than 12 outer ones, and those further ones are subtracted at water's own chemical potential. The solute's conformation isn't searched again among the waters, so it may keep an inner hydrogen bond that they would really open. A free ligand, or an ion with only water's ligands, usually has the mean of two or three independent searches. Any CCSD(T) value with outer waters is ωB97M-V's, plus what CCSD(T) changes in the reaction without them, in which each proton is for this counted as H₃O⁺ less H₂O. There is none if a species has another form among the waters.", "free_energies": "All methods share the terms for nuclear motion: a rigid rotor with B3LYP-D4's unscaled harmonic vibrations, from differences of its forces, with Grimme's free-rotor entropy for modes under about 100 cm⁻¹. Small imaginary wavenumbers, which waters' nearly free turns often give, count as real. The terms include the spin's multiplicity and the symmetry number, which for a complex and its clusters is that of its donors on the nearest ideal polyhedron, halved if it's chiral and its ligand isn't. A linear complex has the whole molecule's, if that is larger. Other forms, conformers and orbital degeneracy aren't counted. Solutes are at 1 mol/L, and water is the pure liquid.", "stand_ins": "So it searched again, with a closed-shell element standing in for the centre, for the forms of [MnF₂(H₂O)₄]⁺, and for the forms of [MnF₃(H₂O)₃]. DFT relaxed both results with the real element, and the second was taken if it was clearly lower or a new form.", "energies": "Final energies are single points by PySCF, in the def2-TZVPD basis with density fitting, in SMD's continuum of water at 25 °C, with SMD18's radii for Br and I and at least 2 Å for each metal. Elements past Kr have def2's scalar-relativistic core potentials, and there is no other relativity, no spin–orbit coupling and no counterpoise correction. The second continuum is C-PCM, with 1.2 times the van der Waals radii (1.32 Å for H, and at least 2.4 Å for metals) and no surface tensions. The values in a vacuum are on the same structures. There most ions with two or more negative charges don't bind their last electrons, which only the basis holds in. Open shells are unrestricted. Several fillings of the centre's open shell were tried where its levels lie close.", "water": "With outer waters, a water molecule's chemical potential is the step from (H₂O)₁₂ to (H₂O)₁₃, by the means of about 16 searches of each. Without them, it's that of one molecule in the continuum, at 55.34 mol/L.", "properties": "Charges, spins and Wiberg's bond orders are of ωB97M-V's orbitals in SMD, in intrinsic atomic orbitals that are built on the free atoms' Hartree–Fock orbitals. The frontier levels are that calculation's too, where the lowest empty one is often a diffuse state, and the dipole is about the centre of mass.", "tests": "Of 464 species that were searched again with twice the starts, 13 came out over 14 kJ/mol lower with outer waters, which is 2.5 powers of ten in a constant, and 13 as much higher. The largest fall was 25 kJ/mol. Of 925 searches of outer waters on ions that had several, 1 ended over 25 kJ/mol above their middle one, or the lower of two. Such a stray is left out, but wouldn't be noticed in a complex with a ligand, which nearly always has only one. In 189 reactions with no outer waters, ωB97M-V/def2-QZVPPD was 2.9 kJ/mol from the main method on average (4.2% of their free energies' mean size). In 189 reactions with no outer waters, ωB97M-V by Psi4 was 0.9 kJ/mol from the main method on average (1.3% of their free energies' mean size).", "runs": "The runs below include those on rival forms, whose warnings needn't apply to the forms that are used."}, "results": [{"model": "with 12 outer waters", "equation": "[MnF₂(H₂O)₄]⁺ + F⁻ ⇌ [MnF₃(H₂O)₃] + H₂O", "known_error": "Against 553 binding constants that were measured, or follow from measured constants, ωB97M-V's values with 12 outer waters were 2.5 powers of ten off on average (50% of their mean size), with a mean error of +1.8. The other methods' average misses were: PBE0-D3(BJ) 3.3, r²SCAN-D4 2.9, CCSD(T) 2.5 (on 131). Between like-charged cases that differ only in the ion or the ligand, the 2741 changes were off by 67% of their measured mean size, and 92% of the 1754 of a power of ten or more had the right sign. Within one oxidation state, the 2708 changes were off by 67% of their measured mean size, and 92% of the 1736 of a power of ten or more had the right sign. The check of ωB97M-V, whose marks were 2 powers of ten, 50% and 85%, was missed. For the 270 with a ligand that we class, like this one, as binding by one donor, the mean error was +0.3, with a standard deviation of 1.9. For the 47 with this case's charges, the mean error was +0.0, with a standard deviation of 2.1. For the 4 with this ion, the mean error was −0.1. For the 44 with this ligand, the mean error was +0.1, with a standard deviation of 1.5.", "scatter": "Independent searches of one solute's outer waters scatter by about 6 kJ/mol, which here is a standard deviation of about 1.5 in the value.", "log₁₀ K of binding": {"ωB97M-V": 2.3, "PBE0-D3(BJ)": 2.4, "r²SCAN-D4": 1.7}, "agreement": "The 3 methods agree in sign, and span 0.7, or 30% of ωB97M-V's value. They share the structures and the model of the water, whose errors aren't in that spread."}, {"model": "with no outer waters", "equation": "[MnF₂(H₂O)₄]⁺ + F⁻ ⇌ [MnF₃(H₂O)₃] + H₂O", "known_error": "Against 553 binding constants that were measured, or follow from measured constants, ωB97M-V's values with no outer waters were 9.3 powers of ten off on average (185% of their mean size), with a mean error of +9.3. The other methods' average misses were: PBE0-D3(BJ) 10.0, r²SCAN-D4 10.1, LC-ωPBE-D3(BJ) 10.4, CCSD(T) 9.1 (on 188). Between like-charged cases that differ only in the ion or the ligand, the 2741 changes were off by 121% of their measured mean size, and 93% of the 1754 of a power of ten or more had the right sign. Within one oxidation state, the 2708 changes were off by 120% of their measured mean size, and 93% of the 1736 of a power of ten or more had the right sign. The check of ωB97M-V, whose marks were 2 powers of ten, 50% and 85%, was missed. For the 270 with a ligand that we class, like this one, as binding by one donor, the mean error was +6.9, with a standard deviation of 5.1. For the 47 with this case's charges, the mean error was +7.4, with a standard deviation of 4.2. For the 4 with this ion, the mean error was +18.1. For the 44 with this ligand, the mean error was +14.4, with a standard deviation of 3.7.", "log₁₀ K of binding": {"ωB97M-V": 17.9, "PBE0-D3(BJ)": 18.1, "r²SCAN-D4": 19.1, "LC-ωPBE-D3(BJ)": 17.5}, "agreement": "The 4 methods agree in sign, and span 1.6, or 9% of ωB97M-V's value. They share the structures and the model of the water, whose errors aren't in that spread.", "in_another_continuum": {"ωB97M-V in C-PCM": 19.5}}], "free_energy's_parts_kJ_per_mol": {"ωB97M-V energy in a vacuum": -577.8, "ωB97M-V SMD solvation": 481.9, "B3LYP-D4 nuclear motion, with spin and symmetry": -6.3, "total with no outer waters": -102.1, "ωB97M-V change to the model with outer waters": 88.9, "total with 12 outer waters": -13.2}, "second_search": {"about": "The species were searched again, with twice the starts and other random numbers, and their outer waters once more. The record's other values are the first search's.", "equation": "[MnF₂(H₂O)₄]⁺ + F⁻ ⇌ [MnF₃(H₂O)₃] + H₂O", "ωB97M-V's log₁₀ K of binding": {"with 12 outer waters": 2.0, "with no outer waters": 18.0}, "ωB97M-V_free_energy_above_the_first_search's_form_with_no_outer_waters_kJ_per_mol": {"[MnF₂(H₂O)₄]⁺": -0.5, "F⁻": 0.0, "[MnF₃(H₂O)₃]": -1.4}}, "species": [{"species": "[MnF₂(H₂O)₄]⁺", "spin": "quintet", "spins_tried": ["quintet"], "ωB97M-V_⟨S²⟩": 6.024, "coordination_number": 6, "shape": "octahedral", "opposite_each_other": ["F and F", "H₂O and H₂O", "H₂O and H₂O"], "bonds_to_the_centre": [{"donor": "F", "B3LYP-D4_lengths_Å": [1.792, 1.792], "ωB97M-V_bond_orders": [0.55, 0.55]}, {"donor": "H₂O", "B3LYP-D4_lengths_Å": [2.126, 2.128, 2.132, 2.133], "ωB97M-V_bond_orders": [0.22, 0.22, 0.21, 0.21]}], "ωB97M-V_charges_e": {"Mn": 1.77, "F, on average": -0.64, "H₂O, on average": 0.13}, "ωB97M-V_spin_on_the_centre": 3.79, "most_positive_proton": {"on": "O", "ωB97M-V_charge_e": 0.441, "B3LYP-D4_bond_length_Å": 0.972}, "ωB97M-V_levels_eV": {"highest filled": -11.036, "lowest empty": -1.265}, "ωB97M-V_dipole_D": 4.85, "ωB97M-V_SMD_solvation_energy_kJ_per_mol": -327.1, "B3LYP-D4_zero_point_energy_kJ_per_mol": 268.0, "symmetry_number": 8, "searched": {"relaxations by the learned potential": 264, "constitutions ranked by DFT": 13, "forms that DFT began to relax": 14}, "its_clusters_with_outer_waters": [{"hydrogen_bonds_given_to_the_outer_waters": 8, "hydrogen_bonds_taken_from_them": 3, "ωB97M-V_charge_on_them_e": 0.52, "B3LYP-D4_bonds_to_the_centre_Å": {"F": [1.791, 1.839], "H₂O": [2.045, 2.067, 2.18, 2.188]}, "ωB97M-V_chemical_potential_less_that_with_no_outer_waters_kJ_per_mol": -26.0}]}, {"species": "F⁻", "spin": "singlet", "ωB97M-V_most_negative_donor's_charge_e": -1.0, "ωB97M-V_levels_eV": {"highest filled": -10.196, "lowest empty": 3.901}, "ωB97M-V_dipole_D": 0.0, "ωB97M-V_SMD_solvation_energy_kJ_per_mol": -358.7, "B3LYP-D4_zero_point_energy_kJ_per_mol": 0.0, "symmetry_number": 1, "its_clusters_with_outer_waters": [{"hydrogen_bonds_given_to_the_outer_waters": 0, "hydrogen_bonds_taken_from_them": 5, "ωB97M-V_charge_on_them_e": -0.36, "ωB97M-V_chemical_potential_less_that_with_no_outer_waters_kJ_per_mol": -73.5}, {"hydrogen_bonds_given_to_the_outer_waters": 0, "hydrogen_bonds_taken_from_them": 4, "ωB97M-V_charge_on_them_e": -0.35, "ωB97M-V_chemical_potential_less_that_with_no_outer_waters_kJ_per_mol": -68.4}, {"hydrogen_bonds_given_to_the_outer_waters": 0, "hydrogen_bonds_taken_from_them": 4, "ωB97M-V_charge_on_them_e": -0.33, "ωB97M-V_chemical_potential_less_that_with_no_outer_waters_kJ_per_mol": -70.5}]}, {"species": "[MnF₃(H₂O)₃]", "spin": "quintet", "spins_tried": ["quintet"], "ωB97M-V_⟨S²⟩": 6.025, "coordination_number": 6, "shape": "octahedral", "opposite_each_other": ["F and F", "F and H₂O", "H₂O and H₂O"], "bonds_to_the_centre": [{"donor": "F", "B3LYP-D4_lengths_Å": [1.825, 1.826, 1.838], "ωB97M-V_bond_orders": [0.48, 0.48, 0.49]}, {"donor": "H₂O", "B3LYP-D4_lengths_Å": [2.062, 2.285, 2.286], "ωB97M-V_bond_orders": [0.24, 0.14, 0.14]}], "ωB97M-V_charges_e": {"Mn": 1.76, "F, on average": -0.69, "H₂O, on average": 0.1}, "ωB97M-V_spin_on_the_centre": 3.79, "most_positive_proton": {"on": "O", "ωB97M-V_charge_e": 0.443, "B3LYP-D4_bond_length_Å": 0.973}, "ωB97M-V_levels_eV": {"highest filled": -10.602, "lowest empty": -0.588}, "ωB97M-V_dipole_D": 12.87, "ωB97M-V_SMD_solvation_energy_kJ_per_mol": -173.0, "B3LYP-D4_zero_point_energy_kJ_per_mol": 206.1, "symmetry_number": 2, "searched": {"relaxations by the learned potential": 352, "constitutions ranked by DFT": 13, "forms that DFT began to relax": 17}, "other_forms": [{"form": "[MnF₃(H₂O)₂]", "spin": "quintet", "shape": "square pyramidal", "donors": {"F": 3, "H₂O": 2}, "free_energy_above_it_with_no_outer_waters_kJ_per_mol": {"ωB97M-V": 11.4, "PBE0-D3(BJ)": 5.3, "r²SCAN-D4": 9.3, "LC-ωPBE-D3(BJ)": 4.0}}], "B3LYP-D4_harmonic_wavenumbers_cm⁻¹": "36i 55 93 102 121 126 142 151 184 211 213 239 249 255 334 369 389 457 494 501 505 549 578 666 1573 1581 1581 3730 3754 3755 3805 3829 3829", "B3LYP-D4_atoms_Å": "Mn 0.000 0.000 0.000; F 1.613 0.298 -0.831; F 0.423 -1.724 0.422; F -0.588 1.696 -0.335; O -0.953 -0.725 -1.947; O -1.821 -0.332 0.909; O 0.825 0.686 2.019; H -1.675 -0.160 -2.267; H -1.335 -1.616 -1.895; H -1.820 -0.989 1.626; H -2.251 0.464 1.269; H 0.393 1.477 2.379; H 0.767 0.024 2.727", "its_clusters_with_outer_waters": [{"hydrogen_bonds_given_to_the_outer_waters": 5, "hydrogen_bonds_taken_from_them": 5, "ωB97M-V_charge_on_them_e": 0.15, "B3LYP-D4_bonds_to_the_centre_Å": {"F": [1.837, 1.857, 1.864], "H₂O": [1.983, 2.254, 2.306]}, "ωB97M-V_chemical_potential_less_that_with_no_outer_waters_kJ_per_mol": -16.9}], "the_first_cluster's_B3LYP-D4_atoms_Å": "Mn 0.000 0.000 0.000; F 1.748 0.608 -0.143; F 0.608 -1.671 0.460; F -0.625 1.699 -0.442; O -0.073 -0.573 -2.179; O -1.868 -0.639 0.182; O -0.177 0.583 2.224; H -0.645 0.092 -2.635; H -0.536 -1.439 -2.301; H -2.053 -1.399 0.809; H -2.584 0.044 0.335; H -1.035 1.019 2.351; H 0.499 1.243 2.555; O -4.169 0.666 -2.228; H -4.117 0.884 -1.274; H -4.133 -0.321 -2.261; O -2.141 3.228 1.167; H -1.803 3.260 2.075; H -1.455 2.748 0.653; O -2.342 -2.644 1.858; H -3.240 -2.684 2.220; H -1.744 -2.400 2.614; O -1.440 -2.938 -2.388; H -1.212 -3.550 -3.104; H -1.211 -3.410 -1.541; O -4.055 -2.089 -2.382; H -4.485 -2.516 -1.626; H -3.125 -2.422 -2.367; O 2.496 3.052 0.549; H 1.977 3.721 0.078; H 2.198 2.181 0.191; O -0.721 -3.972 0.002; H -1.444 -3.759 0.628; H -0.099 -3.228 0.158; O -0.496 -1.789 3.635; H -0.778 -1.582 4.539; H -0.325 -0.916 3.210; O 1.643 2.353 3.058; H 1.961 2.740 2.206; H 1.249 3.091 3.547; O -1.671 1.527 -2.997; H -2.589 1.219 -2.785; H -1.345 1.870 -2.143; O -3.786 1.163 0.533; H -3.318 1.971 0.866; H -4.459 0.943 1.195; O 5.256 3.400 0.439; H 4.279 3.280 0.485; H 5.535 3.484 1.362"}], "run_times": ["a search by a learned potential (OrbMol-v2, with a cheap continuum), with single points and forces by B3LYP-D4 in C-PCM water in PySCF, 2 runs (13 to 15 atoms): 178 to 198 s each on 8 vCPUs (AMD EPYC).", "relaxation of the likeliest forms by B3LYP-D4 in C-PCM water, in PySCF, 8 runs (13 to 16 atoms): 288 to 975 s each on 8 vCPUs (AMD EPYC, Intel Xeon).", "a search by a learned potential (OrbMol-v2, with a cheap continuum and a closed-shell stand-in for the centre), with single points and forces by B3LYP-D4 in C-PCM water in PySCF, 2 runs (13 to 15 atoms): 141 to 220 s each on 8 vCPUs (AMD EPYC, Intel Xeon).", "a search by a learned potential (OrbMol-v2, with a cheap continuum), with single points by B3LYP-D4 in C-PCM water in PySCF (3 atoms): 18 s on 8 vCPUs (AMD EPYC).", "relaxation of the likeliest forms by B3LYP-D4 in C-PCM water, in PySCF (3 atoms): 17 s on 4 vCPUs (AMD EPYC).", "vibrations by B3LYP-D4 in C-PCM water, in PySCF, 3 runs (3 to 10 atoms): 5 to 294 s each on 4 vCPUs (AMD EPYC).", "def2-TZVPD single points in PySCF, in four functionals in SMD water, and in ωB97M-V also in C-PCM and a vacuum, 12 runs (1 to 15 atoms): 8 to 445 s each on 4 vCPUs (AMD EPYC, Intel Xeon).", "vibrations by B3LYP-D4 in C-PCM water, in PySCF, 4 runs (13 to 15 atoms): 118 to 241 s each on 16 vCPUs (AMD EPYC, Intel Xeon).", "a search of outer waters by a learned potential (OrbMol-v2, with a cheap continuum), 8 runs (37 to 51 atoms): 264 to 988 s each on 32 vCPUs (AMD EPYC, Intel Xeon).", "relaxation with outer waters by B3LYP-D4 in C-PCM water, in PySCF, 8 runs (37 to 51 atoms): 219 to 1,236 s each on 16 vCPUs (AMD EPYC, Intel Xeon).", "vibrations with outer waters by B3LYP-D4 in C-PCM water, in PySCF, 16 runs (37 to 51 atoms): 558 to 1,757 s each on 32 vCPUs (AMD EPYC, Intel Xeon).", "def2-TZVPD single points in PySCF, in three functionals in SMD water, 4 runs (49 to 51 atoms): 1,047 to 1,686 s each on 16 vCPUs (AMD EPYC, Intel Xeon).", "single point by B3LYP-D4 in C-PCM water, in PySCF (1 atoms): 10 s on 4 vCPUs (AMD EPYC).", "def2-TZVPD single points in PySCF, in three functionals in SMD water, 4 runs (37 atoms): 484 to 528 s each on 8 vCPUs (AMD EPYC).", "a search by a learned potential (OrbMol-v2, with a cheap continuum), with single points and forces by B3LYP-D4 in C-PCM water in PySCF, 2 runs (15 to 16 atoms): 114 to 153 s each on 16 vCPUs (AMD EPYC).", "a search by a learned potential (OrbMol-v2, with a cheap continuum and a closed-shell stand-in for the centre), with single points and forces by B3LYP-D4 in C-PCM water in PySCF, 2 runs (13 to 15 atoms): 98 to 136 s each on 16 vCPUs (AMD EPYC, Intel Xeon)."]}